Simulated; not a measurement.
{"formula": "C9H12N4O3", "space_group": "P-1", "property": "spin–orbit splittings at the band edges", "method": {"name": "r²SCAN with spin–orbit coupling", "program": "dft", "known_error": "In our tests on 11 semiconductors with no atom heavier than tellurium, r²SCAN's split-off energies were typically 5% under the measured ones (in Carrier and Wei, arXiv:cond-mat/0403409), while its gaps are usually too narrow, and its spin splittings have had only one test against measurement (Sakano et al., arXiv:1205.3005)."}, "notes": ["The bands, and so the gap, were made self-consistent with spin–orbit coupling, with no atom moved.", "The crystal has an inversion, which with time reversal keeps every level twofold, so no band's spins are split.", "Coordinates of k are in the reciprocal axes of the conventional cell.", "The remaining notes are on the crystal's structure and ground state.", "In a crystal of molecules, the gap in r²SCAN+rVV10 was typically 35 to 45% narrower than by G₀W₀ in our tests."], "structure": {"cell": {"a": 6.962, "b": 7.342, "c": 9.767, "alpha": 84.6, "beta": 90.12, "gamma": 80.4}, "sites": [["C", "2i", 0.0761, 0.1239, 0.2568], ["C", "2i", 0.1272, 0.7948, 0.5784], ["C", "2i", 0.1685, 0.3725, 0.8337], ["C", "2i", 0.2089, 0.91, 0.6537], ["C", "2i", 0.2245, 0.245, 0.0418], ["C", "2i", 0.2301, 0.5015, 0.9077], ["C", "2i", 0.2514, 0.108, 0.1673], ["C", "2i", 0.3085, 0.908, 0.1307], ["C", "2i", 0.3744, 0.7735, 0.2573], ["H", "2i", 0.1053, 0.0478, 0.8317], ["H", "2i", 0.156, 0.2923, 0.4074], ["H", "2i", 0.1319, 0.3828, 0.7255], ["H", "2i", 0.1798, 0.7246, 0.4908], ["H", "2i", 0.1891, 0.8624, 0.0779], ["H", "2i", 0.2571, 0.6399, 0.8782], ["H", "2i", 0.3034, 0.4869, 0.1213], ["H", "2i", 0.3423, 0.9663, 0.6413], ["H", "2i", 0.3689, 0.1409, 0.2303], ["H", "2i", 0.3577, 0.4657, 0.4022], ["H", "2i", 0.4113, 0.3118, 0.5327], ["H", "2i", 0.4311, 0.8997, 0.0604], ["O", "2i", 0.3041, 0.3887, 0.4759], ["O", "2i", 0.3556, 0.606, 0.2525], ["O", "2i", 0.4439, 0.8376, 0.3572], ["N", "2i", 0.0488, 0.224, 0.3641], ["N", "2i", 0.0798, 0.9582, 0.7562], ["N", "2i", 0.1652, 0.2127, 0.9185], ["N", "2i", 0.2652, 0.4189, 0.039]], "relaxed_in": "r²SCAN+rVV10", "starting_structure": "a measured one from the Crystallography Open Database"}, "values": {"r²SCAN_gap_without_the_coupling_eV": 4.31, "r²SCAN_gap_with_the_coupling_eV": 4.31, "valence_top_at": "zone-boundary point k = (0, 0, 0.5)", "conduction_bottom_at": "near k = (0.31, 0.52, −0.1)", "valence_spin_splitting_meV": 0, "valence_spin_splitting_coefficient_α_eV_Å": 0, "conduction_spin_splitting_meV": 0, "conduction_spin_splitting_coefficient_α_eV_Å": 0}, "ground_state": {"method": "r²SCAN+rVV10", "program": "dft", "energy_above_hull_meV_per_atom": 155, "magnetic_order": "none"}, "notes_on_the_results": {"notes": ["Without the coupling, neither edge is a threefold level that lies clear of the other bands, so no split-off energy is given."]}, "run_times": {"this_property": ["r²SCAN single point, 2 runs (56 atoms): 9 s (24 k-points) and 16 s (90 k-points) on 16 vCPUs (AMD EPYC).", "r²SCAN single point with band energies, 2 runs (56 atoms, 24 k-points): 13 s (bands at 61 k-points) and 31 s (bands at 108 k-points) on 16 vCPUs (AMD EPYC).", "r²SCAN+SOC single point with band energies (56 atoms, 24 k-points, with a search for the band edges over many further k-points): 24 s on 16 vCPUs (AMD EPYC).", "Together these used 25 vCPU-minutes."]}}